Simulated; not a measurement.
{"material": "amorphous Sn₇₂In₁₇Ga₁₁ oxide", "family": "amorphous oxide semiconductors", "design": {"base": "Sn", "second": "In", "second_percent": 17, "third": "Ga", "third_percent": 11, "fourth": null, "fourth_percent": 0}, "nominal_atomic_percent": {"Ga": 3.85, "In": 5.94, "O": 65.03, "Sn": 25.17}, "method": "The learned potential PET-MAD-S 1.6 cooled 6 melts of about 101 atoms (starting temperature 3300 to 3700 K) at 72 to 230 K/ps, with its pressure corrected to DFT's, to 45% of their starting temperature, and then to 300 K in a few ps. r²SCAN+rVV10 then relaxed each glass's atoms and volume at 0 K. Springs kept the hot anions from pairing. So fast a quench leaves more disorder than a real glass has, and the composition may really crystallise or unmix. VASP then calculated the cells in r²SCAN+rVV10 at one k-point, without spin. A cell counts as relaxed if no force is over 0.15 eV/Å. A learned potential proposes how the ions follow a strain or a field, and directions in which it slides are pinned. That can leave one cell's modulus a fifth too high. The moduli are Voigt's averages, an upper bound. Neighbours are counted within 1.32 times the cation's usual distance to its three nearest anions, and their means are over the cations. The mean bond length averages each kind of bond's median. The formation energy is from the elements' crystals and molecules, whose runs had their own cutoff and k-meshes, with no correction. The electrons' responses are plain r²SCAN's. ε∞ is from our DFT code, by perturbation theory on a 3×3×3 mesh, with the cells as VASP had relaxed them. The ions' part of κ is VASP's, with Born charges from a finite field at one k-point. The spectrum is VASP's, of independent electrons on a 3×3×3 mesh, with the empty bands raised by HSE06's shift. Tauc's line is fitted where α is 30,000 to 200,000 per cm, and no gap is given where it ends well below the cells' lowest transitions. The index is at 633 nm, from our DFT code's ε∞, with that spectrum's dispersion.", "check_against_measurements": {"summary": "Against measurements on dense films and bulk glasses of oxides and oxynitrides, this method's mean error, and its root-mean-square error in a change, were: density 1% low and 5% (45 cases); Young's modulus 18% low and 21% (29 cases); index 1% high and 3% (34 cases); dielectric constant κ 3% low and 37% (76 cases); Tauc gap 13% low and 23% (31 cases, and 1 with no value). Over amorphous materials of all sorts, they were 1% high and 2% for 50 bond lengths, and 1% high and 13% for 53 coordination numbers. No formation energy or thermal conductivity was compared. Those cases had ε∞ from VASP's finite field at one k-point, so the index and κ with our DFT code's ε∞ haven't been compared with measurements.", "properties": {"density": {"bar": "met", "least_change_taken_as_resolved": "12%"}, "Young's modulus": {"bar": "missed, with an error in a change of 21% (23% among films), against a bar of 11% and 64% for predicting no change", "least_change_taken_as_resolved": "26%"}, "refractive index": {"bar": "missed, with an error in a change of 4.1% among films, against a bar of 3.5% and 19% for predicting no change", "least_change_taken_as_resolved": "7%"}, "dielectric constant κ": {"bar": "missed, with an error in a change of 37% (45% among films), against a bar of 15% and 90% for predicting no change", "least_change_taken_as_resolved": "57%"}, "mean bond length": {"bar": "missed, with an error in a change of 2.7% among films, against a bar of 2% and 22% for predicting no change", "least_change_taken_as_resolved": "4%"}, "mean coordination number": {"bar": "missed, with an error in a change of 13% (15% among films), against a bar of 10% and 69% for predicting no change", "least_change_taken_as_resolved": "17%"}}}, "density_g_per_cm3": {"mean": 6.412, "standard_error": 0.056, "cells": 6}, "youngs_modulus_gpa": {"mean": 121.214, "standard_error": 5.536, "cells": 6}, "refractive_index": {"mean": 2.129, "standard_error": 0.009, "cells": 4}, "static_dielectric_constant": {"mean": 14.167, "standard_error": 0.597, "cells": 4}, "tauc_gap_ev": {"mean": 2.252, "standard_error": 0.021, "cells": 4}, "mean_coordination": {"mean": 5.717, "standard_error": 0.05, "cells": 6}, "mean_bond_length_angstrom": {"mean": 2.067, "standard_error": 0.004, "cells": 6}, "formation_energy_ev_per_atom": {"mean": -1.764, "standard_error": 0.008, "cells": 6}, "reuss_lower_bound_on_youngs_modulus_gpa": 111.609, "neighbours": {"Ga": {"O": {"number": 4.833, "median_distance_angstrom": 1.908}}, "In": {"O": {"number": 5.861, "median_distance_angstrom": 2.158}}, "O": {"Ga": {"number": 0.294, "median_distance_angstrom": 1.908}, "In": {"number": 0.536, "median_distance_angstrom": 2.158}, "Sn": {"number": 2.246, "median_distance_angstrom": 2.066}}, "Sn": {"O": {"number": 5.822, "median_distance_angstrom": 2.066}}}, "spectrum": {"note": "Near and below the gap it includes the defect states that so fast a quench leaves.", "photon_energy_ev": [1.3, 1.8, 2.3, 2.8, 3.3, 3.8, 4.3, 4.8, 5.3], "epsilon_2": [0.0, 0.0, 0.052, 0.167, 0.452, 0.778, 1.113, 1.33, 1.547]}, "notes_on_the_results": {"remarks": ["1 of the 6 melts showed Bragg peaks at first, and ended amorphous only when cooled again, faster.", "HSE06's highest filled and lowest empty levels at Γ, which may be a defect's, lie 2.09, 2.14, 2.03, 2.14 eV apart in the cells. It puts the six levels on each side of the gap 1.12 eV further apart, on average, than r²SCAN does.", "Tauc's line is fitted to the cells' mean r²SCAN spectrum of independent electrons, raised by that much, where α is 30,000 to 200,000 cm⁻¹. α first reaches 10,000 cm⁻¹ at 2.80 eV and 100,000 cm⁻¹ at 4.20 eV.", "The cells' own indices are 2.147, 2.143, 2.111, 2.114, and those cells' mean density is 6.468 g/cm³."]}, "run_times": ["r²SCAN response to a field in our DFT code, 4 runs (100 to 103 atoms): 27 to 34 s each on one H100."]}